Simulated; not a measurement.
{"formula": "Nb3VS6", "space_group": "P6_322", "property": "band gap", "method": {"name": "HSE06, without phonons or spin–orbit coupling", "program": "dft", "known_error": "In our tests on 44 magnetic insulators of 3d metals, HSE06 missed the measured gap, mostly an edge of absorption, by 0.7 eV on average, and was usually too wide."}, "notes": ["HSE06 can open a false gap in a magnetic chalcogenide, pnictide or intermetallic compound of V, Cr, Fe, Co or Ni that is really a metal, or make a real gap far too wide: in one of our tests three times the measured one.", "The remaining notes are on the crystal's structure and ground state.", "r²SCAN can give a metal moments that are too large, or that the real one lacks, and can choose the wrong order."], "caution": "The crystal's structure or ground state is in some doubt; see the notes after the results.", "values": {"band_gap_eV": 0.09, "gap_type": "indirect", "valence_top_at": "Γ", "conduction_bottom_at": "K", "least_direct_gap_eV": 0.17, "least_direct_gap_at": "Γ"}, "structure": {"cell": {"a": 5.8, "c": 12.218}, "sites": [["Nb", "2a", 0, 0, 0], ["Nb", "4f", "1/3", "2/3", 0.5024], ["V", "2c", "1/3", "2/3", 0.25], ["S", "12i", 0.0032, 0.3346, 0.372]], "relaxed_in": "r²SCAN", "starting_structure": "a calculated one from the Materials Project"}, "ground_state": {"method": "r²SCAN", "program": "dft", "energy_above_hull_meV_per_atom": 0, "band_gap_eV": 0.0, "magnetic_order": "antiferromagnetic", "kind_of_order_is_decided_in_this_method": false}, "notes_on_the_results": {"notes": ["The remaining notes are on the crystal's structure and ground state.", "The magnetic order is undecided, since the lowest states are too close to rank with confidence.", "The ground state's bands, in r²SCAN, touch or overlap only slightly, and that functional can close a real gap."]}, "run_times": {"this_property": ["HSE06 single point with band energies, 3 runs (20 atoms, 75 k-points, spin-polarised): from 2.6 min (bands at 3 k-points) to 3.2 min (bands at 5 k-points) on 16 vCPUs (AMD EPYC), summing to 8.4 min.", "PBEsol+U single point (20 atoms, 18 k-points, spin-polarised): 25 s on 4 vCPUs (AMD EPYC).", "PBEsol+U search for the lowest filling of the orbitals (20 atoms, 18 k-points, spin-polarised, light settings): 3.7 min on 4 vCPUs (AMD EPYC).", "PBEsol+U single point (20 atoms, 18 k-points, spin-polarised): 18 s on 4 vCPUs (AMD EPYC).", "HSE06 single point with band energies (20 atoms, 75 k-points, bands at 5 k-points, spin-polarised): 5.7 min on 32 vCPUs (AMD EPYC).", "Together these used 5.6 vCPU-hours."]}}